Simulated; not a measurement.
{"series": "β-hydride elimination, as the face changes (reaction: C(CH₃)₃* → H* + CH₂C(CH₃)₂(g); crystal: InP; cover of the other sites: none; other atom's group: nothing)", "what_changes": "the face", "about": "These values are gathered from the members' own records, and the series may have further members that aren't given here. A pair of members is compared in the methods that have both. The methods disagree on it if two put it in opposite orders, each by more than any stated margin, and it's otherwise too close to tell if one is within that margin. Signs are counted likewise. A percentage is null where the mean size is within the margin. Agreement between methods doesn't show that they're right.", "quantities": [{"quantity": "the largest rise on the whole way from the reactants to the products, any desorption included, in eV", "methods_and_checks": ["Plane-wave PAW DFT on slabs in the DFT code, with no zero-point terms. A learned potential proposed the structures, r²SCAN+rVV10 converged them, and any other method is a single point on those. Too few measurements were found to check this sort of step. Against 2 barriers to ethylene's leaving from ethyl groups on Si(001), with and without Ge, with zero-point terms added and the lowest of our mechanisms for each, r²SCAN+rVV10 was off by 0.06 eV on average (3% of their mean size), and too high in 1. On the same structures the error was 0.17 eV (9%) in HSE06-D3(BJ), 0.16 eV (8%) in rev-vdW-DF2, 0.59 eV (31%) in RPBE. Both references rest on desorption peaks with an assumed prefactor, and are uncertain by about 15%. RPBE has no dispersion term, so can put a state that dispersion binds, as it does a large adsorbed molecule, far too high. The methods' agreement is therefore also counted without it."], "members": [{"member": "(001)-2×4 with mixed dimers, at the two atoms of one dimer (In–C(CH₃)₃ and bare P)", "r²SCAN+rVV10": 1.16, "HSE06-D3(BJ)": 1.21, "rev-vdW-DF2": 1.17, "RPBE": 1.19}, {"member": "(110), at two bonded surface atoms (In–C(CH₃)₃ and bare P)", "note": "No path was found."}, {"member": "(111)A-2×2, at two bonded surface atoms (In–C(CH₃)₃ and bare P)", "note": "Its own record lists a doubt. One of its bonds parts where no saddle was located, so its value may be too low.", "r²SCAN+rVV10": 1.48, "HSE06-D3(BJ)": 1.6, "rev-vdW-DF2": 1.28, "RPBE": 1.24}], "agreement": {"margin": 0.03, "all methods but RPBE": {"on_each_member's_sign": {"agree": 2, "disagree": 0}, "on_each_pair's_order": {"agree": 1, "disagree": 0}}, "all methods": {"on_each_member's_sign": {"agree": 2, "disagree": 0}, "on_each_pair's_order": {"agree": 1, "disagree": 0}}, "HSE06-D3(BJ) against r²SCAN+rVV10": {"on_each_member's_sign": {"agree": 2, "disagree": 0}, "on_each_pair's_order": {"agree": 1, "disagree": 0}, "mean_difference": 0.085, "mean_absolute_difference_as_percent_of_the_mean_size": 6.4, "mean_absolute_difference_in_changes_between_members_as_percent_of_their_mean_size": 21.9}, "rev-vdW-DF2 against r²SCAN+rVV10": {"on_each_member's_sign": {"agree": 2, "disagree": 0}, "on_each_pair's_order": {"agree": 1, "disagree": 0}, "mean_difference": -0.095, "mean_absolute_difference_as_percent_of_the_mean_size": 8.0, "mean_absolute_difference_in_changes_between_members_as_percent_of_their_mean_size": 65.6}, "RPBE against r²SCAN+rVV10": {"on_each_member's_sign": {"agree": 2, "disagree": 0}, "on_each_pair's_order": {"agree": 1, "disagree": 0}, "mean_difference": -0.105, "mean_absolute_difference_as_percent_of_the_mean_size": 10.2, "mean_absolute_difference_in_changes_between_members_as_percent_of_their_mean_size": 84.4}}}, {"quantity": "the reaction energy, in eV", "methods_and_checks": ["Plane-wave PAW DFT on slabs in the DFT code, with no zero-point terms. A learned potential proposed the structures, r²SCAN+rVV10 converged them, and any other method is a single point on those. Too few measurements were found to check this sort of step. Against 2 barriers to ethylene's leaving from ethyl groups on Si(001), with and without Ge, with zero-point terms added and the lowest of our mechanisms for each, r²SCAN+rVV10 was off by 0.06 eV on average (3% of their mean size), and too high in 1. On the same structures the error was 0.17 eV (9%) in HSE06-D3(BJ), 0.16 eV (8%) in rev-vdW-DF2, 0.59 eV (31%) in RPBE. Both references rest on desorption peaks with an assumed prefactor, and are uncertain by about 15%. RPBE has no dispersion term, so can put a state that dispersion binds, as it does a large adsorbed molecule, far too high. The methods' agreement is therefore also counted without it."], "members": [{"member": "(001)-2×4 with mixed dimers, at the two atoms of one dimer (In–C(CH₃)₃ and bare P)", "r²SCAN+rVV10": 0.58, "HSE06-D3(BJ)": 0.59, "rev-vdW-DF2": 0.55, "RPBE": 0.1}, {"member": "(110), at two bonded surface atoms (In–C(CH₃)₃ and bare P)", "r²SCAN+rVV10": 0.73, "HSE06-D3(BJ)": 0.76, "rev-vdW-DF2": 0.47, "RPBE": -0.25}, {"member": "(111)A-2×2, at two bonded surface atoms (In–C(CH₃)₃ and bare P)", "note": "Its own record lists a doubt. The program warned of one of its states in RPBE.", "r²SCAN+rVV10": 0.78, "HSE06-D3(BJ)": 0.69, "rev-vdW-DF2": 0.76, "RPBE": 0.13}], "agreement": {"margin": 0.03, "all methods but RPBE": {"on_each_member's_sign": {"agree": 3, "disagree": 0}, "on_each_pair's_order": {"agree": 1, "disagree": 2}}, "all methods": {"on_each_member's_sign": {"agree": 2, "disagree": 1}, "on_each_pair's_order": {"agree": 0, "disagree": 2, "too_close_to_tell": 1}}, "HSE06-D3(BJ) against r²SCAN+rVV10": {"on_each_member's_sign": {"agree": 3, "disagree": 0}, "on_each_pair's_order": {"agree": 2, "disagree": 1}, "mean_difference": -0.0167, "mean_absolute_difference_as_percent_of_the_mean_size": 6.2, "mean_absolute_difference_in_changes_between_members_as_percent_of_their_mean_size": 60.0}, "rev-vdW-DF2 against r²SCAN+rVV10": {"on_each_member's_sign": {"agree": 3, "disagree": 0}, "on_each_pair's_order": {"agree": 2, "disagree": 1}, "mean_difference": -0.103, "mean_absolute_difference_as_percent_of_the_mean_size": 14.8, "mean_absolute_difference_in_changes_between_members_as_percent_of_their_mean_size": 120.0}, "RPBE against r²SCAN+rVV10": {"on_each_member's_sign": {"agree": 2, "disagree": 1}, "on_each_pair's_order": {"agree": 1, "disagree": 1, "too_close_to_tell": 1}, "mean_difference": -0.703, "mean_absolute_difference_as_percent_of_the_mean_size": 101.0, "mean_absolute_difference_in_changes_between_members_as_percent_of_their_mean_size": 250.0}}}]}